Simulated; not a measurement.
{"formula": "Sr3Fe2PdO9", "space_group": "P-3m1", "property": "electric field gradients and quadrupole couplings", "method": {"name": "r²SCAN+U (U = 2.5 eV on Fe)", "program": "dft", "known_error": "In our tests on 74 crystals, none a known magnet or with a U, 83 quadrupole couplings lay typically 10% from the measured ones, but small ones can be far off, and in four salts with nearly degenerate d orbitals Fe's Mössbauer splittings were mostly 1.6 to 3 times too large."}, "notes": ["The gradients are for atoms at rest. Vzz is the tensor's principal value of largest size. A coupling is the size of eQVzz/h, for the isotope's tabulated quadrupole moment Q (Stone, IAEA, INDC(NDS)-0833, 2021). A site's number counts its element's sites in the structure's order.", "The gradients are those of the magnetic state, whose order, uneven filling of the orbitals or slight distortion can give a site a gradient or an asymmetry that the structure's symmetry forbids. Where it makes a site's atoms differ, the largest is given. An NQR line leaves out the hyperfine field of that order, which would split it.", "The remaining notes are on the crystal's structure and ground state.", "r²SCAN+U can choose the wrong magnetic order, or give one to a crystal that really has none."], "caution": "Some of these results are doubtful; see the notes after them.", "structure": {"cell": {"a": 5.488, "c": 6.728}, "sites": [["Sr", "1a", 0, 0, 0], ["Sr", "2d", "1/3", "2/3", 0.3368], ["Fe", "2d", "1/3", "2/3", 0.8368], ["Pd", "1b", 0, 0, 0.5], ["O", "3e", 0.5, 0, 0], ["O", "6i", 0.1694, 0.8306, 0.6717]], "relaxed_in": "r²SCAN+U (U = 2.5 eV on Fe)", "starting_structure": "a calculated one from the Alexandria database"}, "values": {"sites": {"Sr1": {"Vzz_1e21_V_per_m2": -0.12, "asymmetry": 0.0, "isotope": "87Sr", "quadrupole_coupling_size_MHz": 0.921, "highest_NQR_line_MHz": 0.154}, "Sr2": {"Vzz_1e21_V_per_m2": 0.07, "asymmetry": 0.0, "isotope": "87Sr", "quadrupole_coupling_size_MHz": 0.504, "highest_NQR_line_MHz": 0.084}, "Fe": {"Vzz_1e21_V_per_m2": 0.06, "asymmetry": 0.0}, "Pd": {"Vzz_1e21_V_per_m2": null}, "O1": {"Vzz_1e21_V_per_m2": 14.7, "asymmetry": 0.01, "Vzz_axis": "towards a neighbouring Fe", "isotope": "17O", "quadrupole_coupling_size_MHz": 9.07, "highest_NQR_line_MHz": 2.72}, "O2": {"Vzz_1e21_V_per_m2": 15.7, "asymmetry": 0.01, "Vzz_axis": "along its bonds to Fe and Pd", "isotope": "17O", "quadrupole_coupling_size_MHz": 9.71, "highest_NQR_line_MHz": 2.91}}}, "ground_state": {"method": "r²SCAN+U", "program": "dft", "energy_above_hull_meV_per_atom": 35, "magnetic_order": "ferromagnetic"}, "notes_on_the_results": {"notes": ["In 10²¹ V/m², Vzz comes out as −0.26 (asymmetry 0.00) at Pd. That isn't given as a value, since it's what is left of large parts that cancel, on which our codes have disagreed.", "By Löwdin's projections, O1's p orbital along the axis of Vzz holds 1.44 electrons, and the two across it 1.76 each on average; O2's p orbital along the axis of Vzz holds 1.42 electrons, and the two across it 1.77 each on average. These counts move charge from anions to cations, so they compare only between sites with like neighbours, and to about 0.03 electron. In our tests such counts followed large changes of a gradient, but not always those of about 10%.", "At Sr1, Sr2 and Fe, a coarser mesh of k-points may change the gradient by up to a quarter, or by 0.04 × 10²¹ V/m² where it is small.", "The remaining notes are on the crystal's structure and ground state.", "The electrons with a U may settle in several states, and this is the lowest that a search found in this cell.", "The crystal comes out as a metal with its U, which suits insulators: a U favours moments, and an order of charges or orbitals that would open a gap can be missed."]}, "run_times": {"this_property": ["r²SCAN+U single point with electric field gradients, 2 runs (15 atoms, spin-polarised): 22 s (486 k-points) and 35 s (1,152 k-points) on 16 vCPUs (AMD EPYC).", "r²SCAN+U single point (15 atoms, 1,152 k-points, spin-polarised): 45 s on 16 vCPUs (AMD EPYC).", "Together these used 27 vCPU-minutes."]}}